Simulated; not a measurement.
{"formula": "Ca3Sc2HfAs6", "space_group": "C2/m", "property": "plasma frequency and Fermi velocity", "method": {"name": "r²SCAN", "program": "The DFT code and BoltzTraP2 26.3.1", "known_error": "In our tests on 28 metals, its plasma frequencies missed the measured ones by 13% in the median and were mostly too high, most of all in the magnets Fe and FeSn, at 1.7 and 2.6 times the measured."}, "notes": ["BoltzTraP2 interpolated the bands from 582 irreducible k-points. The sums over the Fermi surface are at 300 K, without spin–orbit coupling. The plasma frequency is Drude's, unscreened. All electrons are taken to have one mean free path λ, which isn't calculated. Correlations that make electrons heavier are left out."], "values": {"plasma_frequency_eV": 3.25, "rms_fermi_velocity_1e5_m_per_s": 5.23, "resistivity_times_mean_free_path_1e-16_ohm_m2": 25.7, "lowest_plasma_frequency_eV": 2.5, "highest_plasma_frequency_eV": 3.57, "resistivity_times_mean_free_path_along_best_axis_1e-16_ohm_m2": 21.3, "resistivity_times_mean_free_path_along_worst_axis_1e-16_ohm_m2": 44.2}, "structure": {"cell": {"a": 6.888, "b": 11.917, "c": 7.144, "beta": 108.72}, "sites": [["Ca", "2a", 0, 0, 0], ["Ca", "4g", 0, 0.3321, 0], ["Sc", "4h", 0, 0.1665, 0.5], ["Hf", "2d", 0, 0.5, 0.5], ["As", "4i", 0.245, 0, 0.7227], ["As", "8j", 0.2388, 0.3353, 0.7225]], "relaxed_in": "r²SCAN", "starting_structure": "a calculated one from the Alexandria database"}, "ground_state": {"method": "r²SCAN", "program": "dft", "energy_above_hull_meV_per_atom": 64, "magnetic_order": "none"}, "notes_on_the_results": {"notes": ["The plasma frequency is 3.57 eV along b, 3.57 along a and 2.50 normal to the ab plane, with a root mean square of 3.25. On their own k-mesh, these sums have 0.34 states per eV and atom at the Fermi level.", "The resistivity times λ is 21.3 × 10⁻¹⁶ Ω m² along a, 21.3 along b and 44.2 normal to the ab plane, with a harmonic mean of 25.7."]}, "run_times": {"this_property": ["r²SCAN single point with band energies, 5 runs (12 atoms, 180 k-points): from 16 s (bands at 84 k-points) to 74 s (bands at 320 k-points) on 16 vCPUs, summing to 3.9 min.", "BoltzTraP2, band interpolation and Boltzmann transport, 3 runs (12 atoms, 6 bands): from 6 s (84 irreducible k-points) to 8 s (582 irreducible k-points) on 4 vCPUs (AMD EPYC), summing to 21 s.", "Together these used 64 vCPU-minutes."]}}